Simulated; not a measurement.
{"formula": "BaYMnO4", "space_group": "Pnma", "property": "magnetic ground state among collinear orders", "method": {"name": "r²SCAN+U (U = 1.7 eV on Mn)", "program": "dft", "known_error": "On oxides and halides with a U in our tests, it told rightly whether a magnet has a net moment or is an antiferromagnet in 158 of 184, missed measured ordered moments by 0.3 μB on average, and gave an order to 10 of 11 that really have none. Its competing phases and elements may have used any of our builds. Put on one zero, their energies agreed within 0.13 meV per atom in nine of ten, but about one magnetic run in fifty ended in another state."}, "notes": ["The moments are spins alone, and a site's is that within a sphere whose radius is about 0.4 of its atom's shortest bond.", "A label such as Mn1 counts that element's sites, in the structure's order.", "In our tests on oxides, the gap in r²SCAN with a U missed measured ones by 0.5 eV on average, and was about as often too wide as too narrow."], "caution": "Some of these results are doubtful; see the notes after them.", "structure": {"cell": {"a": 13.134, "b": 5.705, "c": 10.243}, "sites": [["Ba", "4c", 0.0852, 0.25, 0.1001], ["Ba", "4c", 0.2881, 0.25, 0.824], ["Y", "4c", 0.0872, 0.25, 0.4872], ["Y", "4c", 0.3601, 0.25, 0.1906], ["Mn", "4c", 0.0341, 0.25, 0.7766], ["Mn", "4c", 0.3104, 0.25, 0.4761], ["O", "4c", 0.2162, 0.25, 0.3263], ["O", "4c", 0.4066, 0.25, 0.6118], ["O", "8d", 0.0015, 0.012, 0.6419], ["O", "8d", 0.1066, 0.0061, 0.867], ["O", "8d", 0.2149, 0.0067, 0.5603]], "relaxed_in": "r²SCAN+U (U = 1.7 eV on Mn)", "starting_structure": "a guess, made by putting other elements into another crystal's structure, and relaxing or resizing it with learned potentials"}, "values": {"magnetic_order": "antiferromagnetic", "kind_of_order_is_decided_in_this_method": true, "net_moment_μB_per_formula_unit": 0.0, "site_moments_μB": {"Mn1": [3.33, -3.33], "Mn2": [3.29, -3.29], "O2": [0.06, -0.06]}, "list_of_orders": [{"order": "the ground state's order (spins opposed in none of the Mn1–Mn2 pairs at 3.88 Å, none at 4.06 Å, all at 4.76 Å and none of the Mn1–Mn1 pairs at 5.47 Å)", "energy_meV_per_magnetic_atom": -1.5}, {"order": "spins opposed in none of the Mn1–Mn2 pairs at 3.88 Å, none at 4.06 Å, half at 4.76 Å and none of the Mn1–Mn1 pairs at 5.47 Å", "energy_meV_per_magnetic_atom": -0.8}, {"order": "parallel spins", "energy_meV_per_magnetic_atom": 0}, {"order": "spins opposed in all of the Mn1–Mn2 pairs at 3.88 Å, all at 4.06 Å, all at 4.76 Å and none of the Mn1–Mn1 pairs at 5.47 Å", "energy_meV_per_magnetic_atom": 84}]}, "ground_state": {"method": "r²SCAN+U", "program": "dft", "energy_above_hull_meV_per_atom": 0}, "notes_on_the_results": {"notes": ["By their coarse meshes of k-points, the list's energies can be several meV off.", "Spins are parallel out to 4.06 Å, and opposed in all of the Mn1–Mn2 pairs at 4.76 Å and in none of the Mn1–Mn1 pairs at 5.47 Å. The pairs that O bridges at over 140° are Mn–O–Mn at 3.88 Å (167°) and 4.06 Å (177°), all parallel.", "This is the lowest state found from 49 collinear starts. The list's distances and energies, per Mn, are from rougher runs with fewer k-points, on the structure relaxed from parallel spins. With the full k-points, and relaxed only where that promised a gain, this state lies 1.5 meV per Mn below parallel spins. Relaxing this order promised next to no gain, so its structure is the one to which the parallel start relaxed. The list leaves out further states, from +14.3 up.", "The electrons with a U may settle in several states, and this is the lowest that a search found in this cell."]}}